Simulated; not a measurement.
{"formula": "V2CoIr2CuAl2", "space_group": "P-4m2", "property": "plasma frequency and Fermi velocity", "method": {"name": "r²SCAN", "program": "The DFT code and BoltzTraP2 26.3.1", "known_error": "In our tests on 28 metals, its plasma frequencies missed the measured ones by 13% in the median and were mostly too high, most of all in the magnets Fe and FeSn, at 1.7 and 2.6 times the measured."}, "notes": ["BoltzTraP2 interpolated the bands from 189 irreducible k-points. The sums over the Fermi surface are at 300 K, without spin–orbit coupling. The plasma frequency is Drude's, unscreened. All electrons are taken to have one mean free path λ, which isn't calculated. Correlations that make electrons heavier are left out.", "These are the figures of the magnetic order that is given, and can change much with that order.", "The remaining notes are on the crystal's structure and ground state.", "r²SCAN puts the magnetic metals Cr, Fe and Co too low in energy beside many of their compounds, so one that has been made can seem unstable, most of all where that element is among its competing phases.", "r²SCAN can give a metal moments that are too large, or that the real one lacks, and can choose the wrong order."], "values": {"plasma_frequency_eV": 2.0, "rms_fermi_velocity_1e5_m_per_s": 2.62, "resistivity_times_mean_free_path_1e-16_ohm_m2": 37.9, "lowest_plasma_frequency_eV": 1.84, "highest_plasma_frequency_eV": 2.07, "resistivity_times_mean_free_path_along_best_axis_1e-16_ohm_m2": 34.9, "resistivity_times_mean_free_path_along_worst_axis_1e-16_ohm_m2": 45.8, "spin_polarisation_of_current_percent": 33}, "structure": {"cell": {"a": 4.198, "c": 5.951}, "sites": [["V", "2g", 0, 0.5, 0.2459], ["Co", "1a", 0, 0, 0], ["Ir", "1b", 0.5, 0.5, 0], ["Ir", "1d", 0, 0, 0.5], ["Cu", "1c", 0.5, 0.5, 0.5], ["Al", "2g", 0, 0.5, 0.7498]], "relaxed_in": "r²SCAN", "starting_structure": "a calculated one from the Open Quantum Materials Database"}, "ground_state": {"method": "r²SCAN", "program": "dft", "energy_above_hull_meV_per_atom": 55, "magnetic_order": "ferromagnetic"}, "notes_on_the_results": {"notes": ["The plasma frequency is 2.07 eV in the ab plane and 1.84 along c, with a root mean square of 2.00.", "The resistivity times λ is 34.9 × 10⁻¹⁶ Ω m² in the ab plane and 45.8 along c, with a harmonic mean of 37.9.", "The mean plasma frequency is 1.63 eV for the majority spin and 1.16 eV for the minority spin, which add in squares. In these sums the two spins have 0.08 and 0.21 states per eV and atom, with root-mean-square velocities of 4.02 and 1.79 × 10⁵ m/s. With one relaxation time, the current's spin polarisation is 33%, in favour of the majority spin."]}, "run_times": {"this_property": ["r²SCAN single point with band energies, 3 runs (8 atoms, 1,152 k-points, spin-polarised): from 13 s (bands at 84 k-points) to 23 s (bands at 320 k-points) on 16 vCPUs (AMD EPYC), summing to 55 s.", "BoltzTraP2, band interpolation and Boltzmann transport, 2 runs (8 atoms, 11 bands): 5 s (84 irreducible k-points) and 6 s (189 irreducible k-points) on 4 vCPUs (AMD EPYC).", "Together these used 15 vCPU-minutes."]}}